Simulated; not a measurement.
{"series": "Ions by the loss of NtBu from Mo(NtBu)Brₙ, in the gas", "what_changes": "the number of Br ligands, n", "about": "These values are gathered from the members' own records, and the series may have further members that aren't given here. A pair of members is compared in the methods that have both. The methods disagree on it if two put it in opposite orders, each by more than any stated margin, and it's otherwise too close to tell if one is within that margin. Signs are counted likewise. A percentage is null where the mean size is within the margin. Agreement between methods doesn't show that they're right.", "quantities": [{"quantity": "the threshold at 0 K of dissociative attachment, with the electron on what is lost, in eV", "methods_and_checks": ["A threshold is the least energy that an electron has to bring for the parts at rest, with no barrier or resonance calculated, and a negative one means that the step gives out energy. Single points in PySCF, in a triple-zeta basis with diffuse functions (quadruple zeta for CCSD(T)), on ωB97X-D3(BJ) structures, with a shared spin–orbit shift and, unless the value is vertical, zero-point energy. A member may never have been made. Each ion has the lowest form that any start reached. Other isomers weren't searched for, and may lie lower. Thresholds of attachment aren't checked against measurements."], "members": [{"member": "e⁻ + Mo(NtBu) → Mo + NtBu⁻", "note": "The methods disagree on the spin of Mo(NtBu): the quintet is lower in PBE0-D3(BJ) and r²SCAN-D4, by up to 0.35 eV. The relaxed Mo(NtBu) is taken as the triplet in every method. ωB97M-V is 0.37 eV from CCSD(T) for this value, so the main value is unsure. Its own record has more doubts.", "ωB97M-V": 3.05, "PBE0-D3(BJ)": 2.77, "r²SCAN-D4": 2.58, "B2GP-PLYP-D3(BJ)": 3.49, "CCSD(T)": 3.43}, {"member": "e⁻ + Mo(NtBu)Br → MoBr + NtBu⁻", "note": "ωB97M-V is 0.45 eV from CCSD(T) for this value, so the main value is unsure.", "ωB97M-V": 4.16, "PBE0-D3(BJ)": 4.24, "r²SCAN-D4": 4.23, "B2GP-PLYP-D3(BJ)": 4.65, "CCSD(T)": 4.61}, {"member": "e⁻ + Mo(NtBu)Br2 → MoBr2 + NtBu⁻", "ωB97M-V": 4.51, "PBE0-D3(BJ)": 4.59, "r²SCAN-D4": 4.57, "B2GP-PLYP-D3(BJ)": 5.08}], "agreement": {"margin": 0.05, "all methods": {"on_each_member's_sign": {"agree": 3, "disagree": 0}, "on_each_pair's_order": {"agree": 3, "disagree": 0}}, "PBE0-D3(BJ) against ωB97M-V": {"on_each_member's_sign": {"agree": 3, "disagree": 0}, "on_each_pair's_order": {"agree": 3, "disagree": 0}, "mean_difference": -0.04, "mean_absolute_difference_as_percent_of_the_mean_size": 3.8, "mean_absolute_difference_in_changes_between_members_as_percent_of_their_mean_size": 24.7}, "r²SCAN-D4 against ωB97M-V": {"on_each_member's_sign": {"agree": 3, "disagree": 0}, "on_each_pair's_order": {"agree": 3, "disagree": 0}, "mean_difference": -0.113, "mean_absolute_difference_as_percent_of_the_mean_size": 5.1, "mean_absolute_difference_in_changes_between_members_as_percent_of_their_mean_size": 37.0}, "B2GP-PLYP-D3(BJ) against ωB97M-V": {"on_each_member's_sign": {"agree": 3, "disagree": 0}, "on_each_pair's_order": {"agree": 3, "disagree": 0}, "mean_difference": 0.5, "mean_absolute_difference_as_percent_of_the_mean_size": 12.8, "mean_absolute_difference_in_changes_between_members_as_percent_of_their_mean_size": 8.9}, "CCSD(T) against ωB97M-V": {"on_each_member's_sign": {"agree": 2, "disagree": 0}, "on_each_pair's_order": {"agree": 1, "disagree": 0}, "mean_difference": 0.415, "mean_absolute_difference_as_percent_of_the_mean_size": 11.5, "mean_absolute_difference_in_changes_between_members_as_percent_of_their_mean_size": 6.3}}}, {"quantity": "the threshold at 0 K of dissociative ionisation, in eV", "methods_and_checks": ["A threshold is the least energy that an electron has to bring for the parts at rest, with no barrier or resonance calculated, and a negative one means that the step gives out energy. Single points in PySCF, in a triple-zeta basis with diffuse functions (quadruple zeta for CCSD(T)), on ωB97X-D3(BJ) structures, with a shared spin–orbit shift and, unless the value is vertical, zero-point energy. A member may never have been made. Each ion has the lowest form that any start reached. Other isomers weren't searched for, and may lie lower. The check that follows covers only the members that are marked as within it. On 16 measured thresholds of dissociative ionisation (of halomethanes, three hydrides and three carbonyls), ωB97M-V is off by a mean of 0.25 eV (2.1%), which passes the limit of 3% that was set beforehand, as do its trends."], "members": [{"member": "e⁻ + Mo(NtBu) → Mo⁺ + NtBu + 2 e⁻", "note": "The methods disagree on the spin of Mo(NtBu): the quintet is lower in PBE0-D3(BJ) and r²SCAN-D4, by up to 0.35 eV. The relaxed Mo(NtBu) is taken as the triplet in every method. ωB97M-V is 0.59 eV from CCSD(T) for this value, so the main value is unsure. Its own record has more doubts.", "ωB97M-V": 10.25, "PBE0-D3(BJ)": 10.16, "r²SCAN-D4": 10.34, "B2GP-PLYP-D3(BJ)": 10.7, "CCSD(T)": 10.84}, {"member": "e⁻ + Mo(NtBu)Br → MoBr⁺ + NtBu + 2 e⁻", "note": "ωB97M-V is 0.64 eV from CCSD(T) for this value, so the main value is unsure. CCSD(T) is unsure, since its triples move it by 0.65 eV for this value.", "ωB97M-V": 12.39, "PBE0-D3(BJ)": 12.52, "r²SCAN-D4": 12.76, "B2GP-PLYP-D3(BJ)": 12.87, "CCSD(T)": 13.04}, {"member": "e⁻ + Mo(NtBu)Br2 → MoBr2⁺ + NtBu + 2 e⁻", "ωB97M-V": 13.33, "PBE0-D3(BJ)": 13.21, "r²SCAN-D4": 13.16, "B2GP-PLYP-D3(BJ)": 13.63}], "agreement": {"margin": 0.05, "all methods": {"on_each_member's_sign": {"agree": 3, "disagree": 0}, "on_each_pair's_order": {"agree": 3, "disagree": 0}}, "PBE0-D3(BJ) against ωB97M-V": {"on_each_member's_sign": {"agree": 3, "disagree": 0}, "on_each_pair's_order": {"agree": 3, "disagree": 0}, "mean_difference": -0.0267, "mean_absolute_difference_as_percent_of_the_mean_size": 0.9, "mean_absolute_difference_in_changes_between_members_as_percent_of_their_mean_size": 8.1}, "r²SCAN-D4 against ωB97M-V": {"on_each_member's_sign": {"agree": 3, "disagree": 0}, "on_each_pair's_order": {"agree": 3, "disagree": 0}, "mean_difference": 0.0967, "mean_absolute_difference_as_percent_of_the_mean_size": 1.8, "mean_absolute_difference_in_changes_between_members_as_percent_of_their_mean_size": 17.5}, "B2GP-PLYP-D3(BJ) against ωB97M-V": {"on_each_member's_sign": {"agree": 3, "disagree": 0}, "on_each_pair's_order": {"agree": 3, "disagree": 0}, "mean_difference": 0.41, "mean_absolute_difference_as_percent_of_the_mean_size": 3.4, "mean_absolute_difference_in_changes_between_members_as_percent_of_their_mean_size": 5.8}, "CCSD(T) against ωB97M-V": {"on_each_member's_sign": {"agree": 2, "disagree": 0}, "on_each_pair's_order": {"agree": 1, "disagree": 0}, "mean_difference": 0.62, "mean_absolute_difference_as_percent_of_the_mean_size": 5.5, "mean_absolute_difference_in_changes_between_members_as_percent_of_their_mean_size": 2.8}}}, {"quantity": "the threshold at 0 K of dissociative attachment, with the electron on what remains, in eV", "methods_and_checks": ["A threshold is the least energy that an electron has to bring for the parts at rest, with no barrier or resonance calculated, and a negative one means that the step gives out energy. Single points in PySCF, in a triple-zeta basis with diffuse functions (quadruple zeta for CCSD(T)), on ωB97X-D3(BJ) structures, with a shared spin–orbit shift and, unless the value is vertical, zero-point energy. A member may never have been made. Each ion has the lowest form that any start reached. Other isomers weren't searched for, and may lie lower. Thresholds of attachment aren't checked against measurements."], "members": [{"member": "e⁻ + Mo(NtBu) → Mo⁻ + NtBu", "note": "The methods disagree on the spin of Mo(NtBu): the quintet is lower in PBE0-D3(BJ) and r²SCAN-D4, by up to 0.35 eV. The relaxed Mo(NtBu) is taken as the triplet in every method. CCSD(T) is unsure, since its triples move it by 0.70 eV for this value. Its own record has more doubts.", "ωB97M-V": 2.72, "PBE0-D3(BJ)": 2.62, "r²SCAN-D4": 2.54, "B2GP-PLYP-D3(BJ)": 3.16, "CCSD(T)": 3.05}, {"member": "e⁻ + Mo(NtBu)Br → MoBr⁻ + NtBu", "note": "ωB97M-V is 0.38 eV from CCSD(T) for this value, so the main value is unsure. CCSD(T) is unsure, since its triples move it by 0.66 eV for this value.", "ωB97M-V": 3.2, "PBE0-D3(BJ)": 3.17, "r²SCAN-D4": 3.22, "B2GP-PLYP-D3(BJ)": 3.69, "CCSD(T)": 3.57}, {"member": "e⁻ + Mo(NtBu)Br2 → MoBr2⁻ + NtBu", "ωB97M-V": 2.2, "PBE0-D3(BJ)": 2.2, "r²SCAN-D4": 2.32, "B2GP-PLYP-D3(BJ)": 2.76}], "agreement": {"margin": 0.05, "all methods": {"on_each_member's_sign": {"agree": 3, "disagree": 0}, "on_each_pair's_order": {"agree": 3, "disagree": 0}}, "PBE0-D3(BJ) against ωB97M-V": {"on_each_member's_sign": {"agree": 3, "disagree": 0}, "on_each_pair's_order": {"agree": 3, "disagree": 0}, "mean_difference": -0.0433, "mean_absolute_difference_as_percent_of_the_mean_size": 1.6, "mean_absolute_difference_in_changes_between_members_as_percent_of_their_mean_size": 10.0}, "r²SCAN-D4 against ωB97M-V": {"on_each_member's_sign": {"agree": 3, "disagree": 0}, "on_each_pair's_order": {"agree": 3, "disagree": 0}, "mean_difference": -0.0133, "mean_absolute_difference_as_percent_of_the_mean_size": 3.9, "mean_absolute_difference_in_changes_between_members_as_percent_of_their_mean_size": 30.0}, "B2GP-PLYP-D3(BJ) against ωB97M-V": {"on_each_member's_sign": {"agree": 3, "disagree": 0}, "on_each_pair's_order": {"agree": 3, "disagree": 0}, "mean_difference": 0.497, "mean_absolute_difference_as_percent_of_the_mean_size": 18.3, "mean_absolute_difference_in_changes_between_members_as_percent_of_their_mean_size": 12.0}, "CCSD(T) against ωB97M-V": {"on_each_member's_sign": {"agree": 2, "disagree": 0}, "on_each_pair's_order": {"agree": 1, "disagree": 0}, "mean_difference": 0.35, "mean_absolute_difference_as_percent_of_the_mean_size": 11.8, "mean_absolute_difference_in_changes_between_members_as_percent_of_their_mean_size": 8.3}}}]}